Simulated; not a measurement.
{"formula": "TiSbS2", "space_group": "R-3m", "property": "electric field gradients and quadrupole couplings", "method": {"name": "r²SCAN", "program": "dft", "known_error": "In our tests on 74 crystals, 83 quadrupole couplings of various elements lay typically 10% from the measured ones, and within 25% four times in five, though small ones can be far off."}, "notes": ["The gradients are for atoms at rest. Vzz is the tensor's principal value of largest size. A coupling is the size of eQVzz/h, for the isotope's tabulated quadrupole moment Q (Stone, IAEA, INDC(NDS)-0833, 2021).", "Spin–orbit coupling is left out, which can move the gradients at and beside Sb. In our tests it moved some heavy elements' by next to nothing, and Bi's in Bi₂Se₃ by over half."], "caution": "Some of these results are doubtful; see the notes after them.", "values": {"sites": {"Ti": {"Vzz_1e21_V_per_m2": -3.01, "asymmetry": 0.0, "isotope": "49Ti", "quadrupole_coupling_size_MHz": 18.0, "highest_NQR_line_MHz": 3.86}, "Sb": {"Vzz_1e21_V_per_m2": 25.8, "asymmetry": 0.0, "Vzz_axis": "along c (towards a neighbouring S)", "isotope": "121Sb", "quadrupole_coupling_size_MHz": 339, "highest_NQR_line_MHz": 102}, "S": {"Vzz_1e21_V_per_m2": 5.76, "asymmetry": 0.0, "isotope": "33S", "quadrupole_coupling_size_MHz": 9.66, "highest_NQR_line_MHz": 4.83}}}, "structure": {"cell": {"a": 3.398, "c": 25.157}, "sites": [["Ti", "3a", 0, 0, 0], ["Sb", "3b", 0, 0, 0.5], ["S", "6c", 0, 0, 0.3905]], "relaxed_in": "r²SCAN", "starting_structure": "a calculated one from the Alexandria database"}, "ground_state": {"method": "r²SCAN", "program": "dft", "energy_above_hull_meV_per_atom": 100, "magnetic_order": "none"}, "notes_on_the_results": {"notes": ["By Löwdin's projections, Sb's p orbital along the axis of Vzz holds 0.76 electrons, and the two across it 1.05 each on average. These counts move charge from anions to cations, so they compare only between sites with like neighbours, and to about 0.03 electron. In our tests such counts followed large changes of a gradient, but not always those of about 10%.", "At Ti and S, a coarser mesh of k-points may change the gradient by up to a quarter, or by 0.04 × 10²¹ V/m² where it is small."]}, "run_times": {"this_property": ["r²SCAN single point with electric field gradients, 2 runs (4 atoms): 6 s (5,488 k-points) and 15 s (16,000 k-points) on 16 vCPUs (AMD EPYC).", "r²SCAN single point (4 atoms, 2,646 k-points): 19 s on 4 vCPUs (Intel Xeon).", "Together these used 6.9 vCPU-minutes."]}}